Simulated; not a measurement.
{"formula": "Na3Sn2ClF6", "space_group": "R-3c", "property": "relaxed structure and ground state", "method": {"name": "revPBE", "program": "dft", "in_general": "The crystal is relaxed with density functional theory in a plane-wave PAW code, using revPBE, a GGA functional, with spin. DFT starts from a learned potential's guess (PET-MAD or PET-OMat) where that lies near the starting structure, and from the starting structure too where the guess goes far. A few collinear magnetic orders are tried wherever a moment survives, and the relaxation keeps the starting symmetry unless such an order lowers it. All this is at 0 K, for perfectly ordered crystals, without zero-point energy, spin–orbit coupling, a Hubbard U or long-range dispersion forces."}, "structure": {"cell": {"a": 6.011, "c": 46.589}, "sites": [["Na", "6b", 0, 0, 0], ["Na", "12c", 0, 0, 0.1866], ["Sn", "12c", 0, 0, 0.1119], ["Cl", "6a", 0, 0, 0.25], ["F", "36f", 0.0454, 0.4155, 0.3077]], "relaxed_in": "revPBE", "starting_structure": "a calculated one from the Materials Cloud three-dimensional crystals database, as copied in the data set Massive Atomic Diversity", "before_relaxation": {"space_group": "R-3c", "cell": {"a": 5.726, "c": 43.025}, "sites": [["Na", "6b", 0, 0, 0], ["Na", "12c", 0, 0, 0.1845], ["Sn", "12c", 0, 0, 0.1072], ["Cl", "6a", 0, 0, 0.25], ["F", "36f", 0.0418, 0.4178, 0.3062]]}}, "values": {"volume_Å3_per_atom": 20.25, "density_g_per_cm3": 3.12, "formation_energy_eV_per_atom": -2.304, "band_gap_eV": 3.66, "least_direct_gap_eV": 3.75, "magnetic_order": "none"}, "notes_on_the_results": {"notes": ["Relaxed Na₃Sn₂ClF₆: space group R-3c, 24 atoms in the primitive cell, 20.25 Å³ per atom, 3.12 g/cm³", "Neighbours: Na1 has 6 F at 2.39 Å [NaF₆ octahedron, angles 83 to 97°]. Na2 has 6 F (3 at 2.39 and 3 at 2.68 Å) and 1 Cl at 2.96 Å. Sn has 3 F at 2.12 Å [SnF₃ trigonal pyramid]. Cl has 2 Na at 2.96 Å (180° apart). F has 1 Sn at 2.12 Å and 3 Na (2 at 2.39 and 1 at 2.68 Å). The shortest Na–Sn distance is 3.48 Å and Na–Na 3.59 Å.", "Formation energy: −2.304 eV per atom, from bcc Na (space group Im-3m), grey Sn (space group Fd-3m), Cl₂ molecules and F₂ molecules.", "Magnetism: no moments survive from a start with parallel spins.", "Band gap (revPBE): 3.66 eV, indirect, from the zone-boundary point k = (0, 0.5, 1) to a point near k = (0.33, 0.33, 0). The least direct gap is 3.75 eV, at the zone-boundary point k = (0, 0.5, 1). Here k is in the reciprocal axes of the conventional cell."]}, "run_times": {"this_calculation": ["The learned potential PET-MAD, first guess at the structure, which DFT may not use (24 atoms): 10 s on 4 vCPUs (Intel Xeon).", "revPBE single point, 2 runs (24 atoms): 10 s (100 k-points) and 13 s (32 k-points, spin-polarised) on 4 vCPUs (AMD EPYC).", "revPBE relaxation, 2 runs (24 atoms): 7 s (25 k-points, 2 steps) and 18 s (32 k-points, 8 steps) on 4 vCPUs (AMD EPYC).", "revPBE single point with band energies, 2 runs (24 atoms, 25 k-points): 11 s (bands at 35 k-points) and 14 s (bands at 47 k-points) on 16 vCPUs.", "Together these used 11 vCPU-minutes."]}}